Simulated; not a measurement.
{"formula": "PtAs2", "space_group": "Pa-3", "property": "relaxed structure and ground state", "method": {"name": "optB86b-vdW", "program": "VASP 6.6.1", "in_general": "The crystal is relaxed with density functional theory in VASP, a plane-wave PAW code, using optB86b-vdW, a nonlocal van der Waals functional, with spin. DFT starts from a learned potential's guess (PET-MAD or PET-OMat) where that lies near the starting structure, and from the starting structure too where the guess goes far. A few collinear magnetic orders are tried wherever a moment survives, and the relaxation keeps the starting symmetry unless such an order lowers it. All this is at 0 K, for perfectly ordered crystals, without zero-point energy, spin–orbit coupling or a Hubbard U. VASP gives the energies, forces and stresses, and our own optimiser moves the atoms and the cell, with the stress corrected for the finite cutoff."}, "structure": {"cell": {"a": 6.025}, "sites": [["Pt", "4a", 0, 0, 0], ["As", "8c", 0.3835, 0.3835, 0.3835]], "relaxed_in": "optB86b-vdW", "starting_structure": "a measured one from the Crystallography Open Database", "before_relaxation": {"space_group": "Pa-3", "cell": {"a": 5.967}, "sites": [["Pt", "4a", 0, 0, 0], ["As", "8c", 0.383, 0.383, 0.383]]}}, "values": {"volume_Å3_per_atom": 18.22, "density_g_per_cm3": 10.48, "formation_energy_eV_per_atom": -0.507, "band_gap_eV": 0.1, "least_direct_gap_eV": 0.85, "magnetic_order": "none"}, "measured": ["Measured at an unlisted temperature: a = 5.967 Å (Stassen and Heyding, Canadian Journal of Chemistry, 1968; COD 9012408). The relaxed volume is 2.9% larger. In the measured cell, the relaxed fractional coordinates put every atom within 0.01 Å of its measured place."], "notes_on_the_results": {"notes": ["Relaxed PtAs₂: space group Pa-3, 12 atoms in the primitive cell, 18.22 Å³ per atom, 10.48 g/cm³", "Neighbours: Pt has 6 As at 2.51 Å [PtAs₆ octahedron, angles 86 to 94°]. As has 1 As at 2.43 Å and 3 Pt at 2.51 Å.", "Formation energy: −0.507 eV per atom, from fcc Pt (space group Fm-3m) and grey As (space group R-3m).", "Magnetism: no moments survive from a start with parallel spins.", "Band gap (optB86b-vdW): 0.10 eV, indirect, from a point near k = (0.38, 0, 0.36) to R. The least direct gap is 0.85 eV, at R. Here k is in the reciprocal axes of the conventional cell."]}, "run_times": {"this_calculation": ["VASP, optB86b-vdW single point, 3 runs (12 atoms): from 29 s (3×3×3 k-mesh, spin-polarised, light settings) to 66 s (128 k-points) on 16 vCPUs, summing to 2.4 min.", "The learned potential PET-OMat, finite-difference Hessian to precondition DFT's relaxation (12 atoms): 8 s on 4 vCPUs (AMD EPYC).", "VASP, optB86b-vdW relaxation (12 atoms, 54 k-points, 3 steps): 87 s on 16 vCPUs (AMD EPYC).", "VASP, optB86b-vdW single point with band energies (12 atoms, 5×5×5 k-mesh, bands at 128 k-points): 3.7 min on 16 vCPUs (AMD EPYC).", "Together these used 2.0 vCPU-hours."]}}